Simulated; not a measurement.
{"formula": "TiWB", "space_group": "Fmmm", "property": "Bader charges", "method": {"name": "r²SCAN, with Bader's analysis of the density", "program": "our DFT code", "known_error": "In our tests on over 100 crystals, our DFT code's and VASP's mean charges of an element differed by 0.01 e in the median, and by about 0.3 e at most, in perchlorates, where our DFT code's match a calculation with all the electrons."}, "notes": ["A Bader charge is not an oxidation state: in a salt it's usually smaller, and in an alloy it also counts how the atoms share the space.", "Our own script averages the atoms' charges, and gives any maximum of the density on a bond between two like atoms of a non-metal or metalloid to those atoms.", "Electrons between the atoms, as in an electride, count as an atom's unless the density has a maximum there.", "The values leave out spin–orbit coupling."], "structure": {"cell": {"a": 4.666, "b": 7.786, "c": 8.068}, "sites": [["Ti", "8h", 0, 0.1688, 0], ["W", "8i", 0, 0, 0.3363], ["B", "8f", 0.25, 0.25, 0.25]], "relaxed_in": "r²SCAN", "starting_structure": "a calculated one from the Alexandria database"}, "values": {"mean_charges_e": {"Ti": 1.29, "W": 0.0, "B": -1.29}, "mean_basin_volumes_Å3": {"Ti": 9.4, "W": 16.5, "B": 10.7}}, "ground_state": {"method": "r²SCAN", "program": "our DFT code", "energy_above_hull_meV_per_atom": 80, "magnetic_order": "none"}, "notes_on_the_results": {"notes": ["The remaining notes are on the crystal's structure and ground state.", "Another structure of this formula, one from Alexandria in space group Cmcm, lies 73 meV per atom below the crystal."]}, "run_times": {"this_property": ["Our DFT code, r²SCAN single point with Bader charges (6 atoms, 1,215 k-points): 13 s on 4 vCPUs (AMD EPYC)."]}}